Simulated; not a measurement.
{"formula": "Sr3FeSb2O9", "space_group": "C2/m", "property": "plasma frequency and Fermi velocity", "method": {"name": "r²SCAN+U (U = 2.5 eV on Fe)", "program": "The DFT code and BoltzTraP2 26.3.1", "known_error": "In our tests on 28 metals, its plasma frequencies missed the measured ones by 13% in the median and were mostly too high, most of all in the magnets Fe and FeSn, at 1.7 and 2.6 times the measured."}, "notes": ["BoltzTraP2 interpolated the bands from 418 irreducible k-points. The sums over the Fermi surface are at 300 K, without spin–orbit coupling. The plasma frequency is Drude's, unscreened. All electrons are taken to have one mean free path λ, which isn't calculated. Correlations that make electrons heavier are left out.", "These figures depend on the U, and this method can leave a real Mott insulator metallic.", "These are the figures of the magnetic order that is given, and can change much with that order.", "The remaining notes are on the crystal's structure and ground state.", "r²SCAN+U can choose the wrong magnetic order, or give one to a crystal that really has none.", "With a U, an order of the d orbitals can distort a crystal far more than it really does."], "caution": "The crystal's structure or ground state is in some doubt; see the notes after the results.", "values": {"plasma_frequency_eV": 0.66, "rms_fermi_velocity_1e5_m_per_s": 1.91, "resistivity_times_mean_free_path_1e-16_ohm_m2": 422, "lowest_plasma_frequency_eV": 0.57, "highest_plasma_frequency_eV": 0.71, "resistivity_times_mean_free_path_along_best_axis_1e-16_ohm_m2": 265, "resistivity_times_mean_free_path_along_worst_axis_1e-16_ohm_m2": 680}, "structure": {"cell": {"a": 9.776, "b": 5.694, "c": 7.01, "beta": 91.44}, "sites": [["Sr", "2a", 0, 0, 0], ["Sr", "4i", 0.3337, 0, 0.3485], ["Fe", "2c", 0, 0, 0.5], ["Sb", "4i", 0.3291, 0, 0.8293], ["O", "2b", 0, 0.5, 0], ["O", "4e", 0.25, 0.25, 0], ["O", "4i", 0.1563, 0, 0.6892], ["O", "8j", 0.0967, 0.2563, 0.3281]], "relaxed_in": "r²SCAN+U (U = 2.5 eV on Fe)", "starting_structure": "a calculated one from the Alexandria database"}, "ground_state": {"method": "r²SCAN+U", "program": "dft", "energy_above_hull_meV_per_atom": 57, "magnetic_order": "antiferromagnetic"}, "notes_on_the_results": {"notes": ["The plasma frequency is 0.71 eV along b, 0.67 normal to the bc plane and 0.57 along c, with a root mean square of 0.66. On their own k-mesh, these sums have 0.059 states per eV and atom at the Fermi level.", "The resistivity times λ is 265 × 10⁻¹⁶ Ω m² along b, 537 normal to the bc plane and 680 along c, with a harmonic mean of 422.", "The remaining notes are on the crystal's structure and ground state.", "The crystal's relaxation began in space group P-3m1 with 15 atoms in the primitive cell, and didn't keep that symmetry.", "The ground state's Fermi level lies about 0.4 eV above a gap of about 1.0 eV, with 2 electrons between them for every 30 atoms.", "The crystal comes out as a metal with its U, which suits insulators: a U favours moments, and an order of charges or orbitals that would open a gap can be missed."]}, "run_times": {"this_property": ["r²SCAN+U single point with band energies, 5 runs (30 atoms, 288 k-points, spin-polarised): from 73 s (bands at 57 k-points) to 3.7 min (bands at 418 k-points) on 16 vCPUs (AMD EPYC), summing to 13 min.", "BoltzTraP2, band interpolation and Boltzmann transport, 3 runs (30 atoms, 4 bands): from 3 s (418 irreducible k-points) to 4 s (164 irreducible k-points) on 4 vCPUs (AMD EPYC), summing to 11 s.", "Together these used 3.4 vCPU-hours."]}}